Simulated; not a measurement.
{"formula": "Mg2Cd2TeSe3", "space_group": "C2", "property": "surface energy and band edges", "of": {"face": "(1 0 1)", "termination": "Mg, with Cd2TeSe3 at 0.13 Å beneath it as cut"}, "method": {"name": "r²SCAN+rVV10 on a slab, with HSE06 for the band edges that are marked so", "program": "dft", "known_error": "In our tests on ten faces, ionisation energies were on average 0.4 eV off in HSE06 and 0.8 in r²SCAN, and up to 1.1 and 1.7 too low (MgO), and seven faces' affinities 0.3 and 0.4 eV off on average, and up to 0.9 and 1.2; the surface energy is untested."}, "notes": ["The cut breaks 3.8 Cd–Se (2.65 to 2.67 Å), 1.9 Mg–Se (2.57 Å) and 1.9 Mg–Te (2.76 Å) bonds per nm², for the two new faces together.", "The slab is bare and stoichiometric. A learned potential (PET-OMat) chose its cut and starting positions, from which r²SCAN+rVV10 relaxed it, with its middle held. A reconstruction may have been missed.", "The remaining notes are on the crystal's structure and ground state.", "The gap in r²SCAN+rVV10 is typically 20 to 30% too narrow, by our tests.", "With spin–orbit coupling a gap in r²SCAN+rVV10 is usually too narrow, so it needn't be nearer the real one than the gap without."], "structure": {"cell": {"a": 13.672, "b": 6.128, "c": 6.129, "beta": 116.44}, "sites": [["Mg", "4c", 0.132, 0, 0.3975], ["Cd", "4c", 0.128, 0.4753, 0.8691], ["Te", "2a", 0, 0.7496, 0], ["Se", "2b", 0, 0.2245, 0.5], ["Se", "4c", 0.25, 0.2359, 0.2595]], "relaxed_in": "r²SCAN+rVV10", "starting_structure": "a calculated one from the Open Quantum Materials Database", "slab": {"atoms": 64, "thickness_A": 17.4, "surface_cell": {"a": 6.13, "b": 17.29, "gamma": 90.0}}}, "values": {"surface_energy_J_per_m2": 0.5, "ionisation_energy_eV": 6.14, "electron_affinity_eV": 4.17, "ionisation_energy_hse06_eV": 6.4, "electron_affinity_hse06_eV": 4.02, "gap_at_face_eV": 1.97, "tensile_surface_stress_averaged_over_directions_N_per_m": 0.2, "outer_atoms_move_out_from_slab_middle_A": {"Mg": -0.51}}, "ground_state": {"method": "r²SCAN+rVV10", "program": "dft", "energy_above_hull_meV_per_atom": 49, "magnetic_order": "none"}, "notes_on_the_results": {"notes": ["The values leave out spin–orbit coupling, which takes the crystal's gap from 1.97 to 1.82 eV, and can move both band edges."]}, "run_times": {"this_property": ["The learned potential PET-OMat, first guess at the structure, which DFT may not use (8 atoms): 14 s on 4 vCPUs (Intel Xeon).", "The learned potential PET-OMat, screening and relaxations of candidate slabs, 4 runs (at most 128 atoms): from 41 s (1 face) to 3.5 min (15 faces) on 16 vCPUs, summing to 7.2 min.", "r²SCAN+rVV10 relaxation in a fixed cell, 10 runs (cell with vacuum): from 27 s (40 atoms, 3 k-points, 4 steps) to 2.8 min (64 atoms, 6 k-points, 7 steps) on 16 vCPUs, summing to 11 min.", "r²SCAN+rVV10 single point, 23 runs: from 13 s (16 atoms, 30 k-points) to 4.2 min (64 atoms, 40 k-points, cell with vacuum) on 16 vCPUs, summing to 29 min.", "r²SCAN+rVV10 single point, 5 runs: from 11 s (8 atoms, 54 k-points) to 56 s (40 atoms, 2 k-points, cell with vacuum) on 4 vCPUs, summing to 2.6 min.", "r²SCAN+rVV10 single point with band energies, 5 runs (64 atoms, cell with vacuum): from 2.1 min (8 k-points, bands at 14 k-points) to 7.4 min (6 k-points, bands at 17 k-points) on 16 vCPUs, summing to 22 min.", "r²SCAN+rVV10 single point with band energies, 2 runs (8 atoms, bands at 1 k-point): 15 s (32 k-points) and 19 s (48 k-points) on 4 vCPUs (Intel Xeon).", "HSE06 single point (8 atoms, 48 k-points): 17 s on 16 vCPUs (Intel Xeon).", "HSE06 single point, 5 runs (cell with vacuum): from 87 s (40 atoms, 2 k-points) to 16 min (48 atoms, 6 k-points) on 16 vCPUs, summing to 27 min.", "Together these used 26 vCPU-hours.", "These runs were for 7 cuts of its faces together."]}}